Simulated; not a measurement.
{"formula": "Y3Ga4Ge2", "space_group": "P-62m", "property": "plasma frequency and Fermi velocity", "method": {"name": "r²SCAN", "program": "The DFT code and BoltzTraP2 26.3.1", "known_error": "In our tests on 28 metals, its plasma frequencies missed the measured ones by 13% in the median and were mostly too high, most of all in the magnets Fe and FeSn, at 1.7 and 2.6 times the measured."}, "notes": ["BoltzTraP2 interpolated the bands from 629 irreducible k-points. The sums over the Fermi surface are at 300 K, without spin–orbit coupling. The plasma frequency is Drude's, unscreened. All electrons are taken to have one mean free path λ, which isn't calculated. Correlations that make electrons heavier are left out."], "values": {"plasma_frequency_eV": 2.9, "rms_fermi_velocity_1e5_m_per_s": 4.25, "resistivity_times_mean_free_path_1e-16_ohm_m2": 25.7, "lowest_plasma_frequency_eV": 2.33, "highest_plasma_frequency_eV": 3.15, "resistivity_times_mean_free_path_along_best_axis_1e-16_ohm_m2": 22.0, "resistivity_times_mean_free_path_along_worst_axis_1e-16_ohm_m2": 38.7}, "structure": {"cell": {"a": 7.153, "c": 4.125}, "sites": [["Y", "3f", 0.3891, 0, 0], ["Ga", "1a", 0, 0, 0], ["Ga", "3g", 0.7402, 0, 0.5], ["Ge", "2d", "1/3", "2/3", 0.5]], "relaxed_in": "r²SCAN", "starting_structure": "a calculated one from the Alexandria database"}, "ground_state": {"method": "r²SCAN", "program": "dft", "energy_above_hull_meV_per_atom": 99, "magnetic_order": "none"}, "notes_on_the_results": {"notes": ["The plasma frequency is 3.15 eV in the ab plane and 2.33 along c, with a root mean square of 2.90. On their own k-mesh, these sums have 0.36 states per eV and atom at the Fermi level.", "The resistivity times λ is 22.0 × 10⁻¹⁶ Ω m² in the ab plane and 38.7 along c, with a harmonic mean of 25.7.", "The remaining notes are on the crystal's structure and ground state.", "Another structure of this formula, one from Alexandria in space group C2/m, lies 99 meV per atom below the crystal."]}, "run_times": {"this_property": ["r²SCAN single point with band energies, 2 runs (9 atoms, 360 k-points): 31 s (bands at 48 k-points) and 46 s (bands at 108 k-points) on 4 vCPUs (Intel Xeon).", "r²SCAN single point with band energies, 5 runs (9 atoms, 360 k-points): from 8 s (bands at 252 k-points) to 21 s (bands at 320 k-points) on 16 vCPUs, summing to 61 s.", "BoltzTraP2, band interpolation and Boltzmann transport, 4 runs (9 atoms, 5 bands): from 3 s (108 irreducible k-points) to 6 s (629 irreducible k-points) on 4 vCPUs (AMD EPYC), summing to 17 s.", "Together these used 23 vCPU-minutes."]}}